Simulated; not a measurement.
{"formula": "CdTeO3", "space_group": "P2_1/c", "property": "Bader charges", "method": {"name": "r²SCAN, with Bader's analysis of the density", "program": "our DFT code", "known_error": "In our tests on over 100 crystals, our DFT code's and VASP's mean charges of an element differed by 0.01 e in the median, and by about 0.3 e at most, in perchlorates, where our DFT code's match a calculation with all the electrons."}, "notes": ["A Bader charge is not an oxidation state: in a salt it's usually smaller, and in an alloy it also counts how the atoms share the space.", "Our own script averages the atoms' charges, and gives any maximum of the density on a bond between two like atoms of a non-metal or metalloid to those atoms.", "The values leave out spin–orbit coupling.", "The remaining notes are on the crystal's structure and ground state.", "The gap in r²SCAN is typically 20 to 30% too narrow, by our tests."], "structure": {"cell": {"a": 7.836, "b": 11.329, "c": 7.474, "beta": 113.82}, "sites": [["Cd", "4e", 0.0044, 0.2335, 0.479], ["Cd", "4e", 0.2692, 0.0071, 0.807], ["Te", "4e", 0.1653, 0.5008, 0.7609], ["Te", "4e", 0.4964, 0.744, 0.3747], ["O", "4e", 0.0047, 0.63, 0.7593], ["O", "4e", 0.0487, 0.5893, 0.3865], ["O", "4e", 0.1912, 0.0747, 0.4946], ["O", "4e", 0.299, 0.1817, 0.1623], ["O", "4e", 0.3006, 0.6693, 0.1662], ["O", "4e", 0.4898, 0.6256, 0.5535]], "relaxed_in": "r²SCAN", "starting_structure": "a calculated one from the Materials Project"}, "values": {"mean_charges_e": {"Cd": 1.37, "Te": 2.32, "O": -1.23}, "mean_basin_volumes_Å3": {"Cd": 14.8, "Te": 18.8, "O": 14.1}}, "ground_state": {"method": "r²SCAN", "program": "our DFT code", "energy_above_hull_meV_per_atom": 0, "magnetic_order": "none"}, "run_times": {"this_property": ["Our DFT code, r²SCAN single point with Bader charges (40 atoms, 72 k-points): 43 s on 16 vCPUs (AMD EPYC)."]}}